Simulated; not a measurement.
{"material": "amorphous Hf₇₁Al₂₂Ti₇ oxide", "family": "amorphous high-κ oxides", "design": {"base": "Hf", "second": "Al", "second_percent": 22, "third": "Ti", "third_percent": 7, "fourth": null, "fourth_percent": 0, "nitrogen": 0}, "nominal_atomic_percent": {"Al": 7.61, "Hf": 24.57, "O": 65.4, "Ti": 2.42}, "method": "One cell of this glass, which learned potentials quenched from the melt and DFT then relaxed. One cell's values scatter about the glass's. Springs kept the hot anions from pairing. So fast a quench leaves more disorder than a real glass has, and the composition may really crystallise or unmix. VASP then calculated the cells in r²SCAN+rVV10 at one k-point, without spin. A cell counts as relaxed if no force is over 0.15 eV/Å. A learned potential proposes how the ions follow a strain or a field, and directions in which it slides are pinned. That can leave one cell's modulus a fifth too high. The moduli are Voigt's averages, an upper bound. Neighbours are counted within 1.32 times the cation's usual distance to its three nearest anions, and their means are over the cations. The mean bond length averages each kind of bond's median. The formation energy is from the elements' crystals and molecules, whose runs had their own cutoff and k-meshes, with no correction. The electrons' responses are plain r²SCAN's. The spectrum is of independent electrons on a finer mesh, with the empty bands raised by HSE06's shift. Tauc's line is fitted where α is 30,000 to 200,000 per cm, and no gap is given where it ends well below the cells' lowest transitions. The index is at 633 nm, from ε∞ in a finite field, with that spectrum's dispersion.", "check_against_measurements": {"summary": "Against measurements on dense films and bulk glasses of oxides and oxynitrides, this method's mean error, and its root-mean-square error in a change, were: density 1% low and 5% (45 cases); Young's modulus 18% low and 21% (29 cases); index 1% high and 3% (34 cases); dielectric constant κ 3% low and 37% (76 cases); Tauc gap 13% low and 23% (31 cases, and 1 with no value). Over amorphous materials of all sorts, they were 1% high and 2% for 50 bond lengths, and 1% high and 13% for 53 coordination numbers. No formation energy or thermal conductivity was compared.", "properties": {"density": {"bar": "met", "least_change_taken_as_resolved": "12%"}, "Young's modulus": {"bar": "missed, with an error in a change of 21% (23% among films), against a bar of 11% and 64% for predicting no change", "least_change_taken_as_resolved": "26%"}, "refractive index": {"bar": "missed, with an error in a change of 4.1% among films, against a bar of 3.5% and 19% for predicting no change", "least_change_taken_as_resolved": "7%"}, "dielectric constant κ": {"bar": "missed, with an error in a change of 37% (45% among films), against a bar of 15% and 90% for predicting no change", "least_change_taken_as_resolved": "57%"}, "Tauc gap": {"bar": "missed, with an error in a change of 23%, against a bar of 9% and 39% for predicting no change", "least_change_taken_as_resolved": "26%"}, "mean bond length": {"bar": "missed, with an error in a change of 2.7% among films, against a bar of 2% and 22% for predicting no change", "least_change_taken_as_resolved": "4%"}, "mean coordination number": {"bar": "missed, with an error in a change of 13% (15% among films), against a bar of 10% and 69% for predicting no change", "least_change_taken_as_resolved": "17%"}}}, "atoms_in_the_cell": {"Al": 8, "Hf": 25, "O": 66, "Ti": 2}, "density_g_per_cm3": 8.12, "mean_coordination": 6.029, "mean_bond_length_angstrom": 2.056, "formation_energy_ev_per_atom": -3.603, "static_dielectric_constant": 17.625, "refractive_index": 2.046, "tauc_gap_ev": 4.344, "electronic_dielectric_constant": 4.07, "hse06_gap_between_levels_at_gamma_ev": 4.4, "failures": ["It gave no elastic constants. They came out unstable, which this method's noise can cause."], "structure_from_the_learned_potential": {"cubic_cell_side_angstrom": 10.62, "positions_angstrom": {"Al": [[7.68, 0.986, 7.431], [3.35, 0.503, 1.648], [5.725, 4.537, 0.034], [4.147, 1.781, 6.526], [2.804, 2.743, 3.907], [2.926, 10.606, 8.839], [0.899, 3.906, 8.253], [8.309, 3.878, 0.801]], "Hf": [[9.257, 4.299, 6.137], [4.067, 7.741, 10.238], [5.182, 9.318, 7.088], [1.877, 5.776, 5.11], [8.05, 1.659, 4.528], [3.106, 3.399, 10.183], [0.584, 6.934, 8.192], [6.879, 7.477, 4.859], [4.457, 5.624, 2.511], [0.527, 0.187, 3.535], [2.247, 8.328, 2.772], [0.627, 9.392, 0.338], [7.367, 6.629, 8.354], [8.238, 0.861, 1.371], [10.248, 1.479, 9.29], [9.874, 7.221, 3.369], [5.456, 1.163, 9.666], [5.663, 4.544, 5.388], [5.735, 2.716, 2.533], [10.475, 3.674, 3.104], [3.785, 5.903, 7.852], [5.205, 10.098, 3.861], [9.175, 9.201, 6.664], [1.739, 9.037, 6.006], [0.644, 5.853, 0.469]], "O": [[8.551, 2.746, 2.41], [4.435, 3.897, 1.222], [3.142, 6.684, 3.518], [2.242, 7.098, 6.781], [6.596, 0.857, 3.218], [9.003, 2.387, 10.608], [4.787, 7.697, 8.247], [7.317, 4.633, 9.885], [0.15, 5.206, 9.224], [0.414, 8.856, 7.494], [2.184, 4.73, 0.723], [3.726, 5.291, 5.875], [7.892, 2.613, 6.523], [9.148, 0.17, 8.058], [5.391, 3.034, 6.768], [0.168, 8.978, 2.527], [4.558, 5.683, 9.893], [8.399, 7.194, 2.064], [5.754, 6.071, 3.902], [7.04, 8.188, 6.875], [1.761, 4.25, 3.815], [3.624, 1.472, 0.212], [2.357, 9.83, 4.219], [5.122, 7.189, 1.35], [5.061, 8.493, 5.24], [0.042, 7.656, 10.145], [9.849, 4.682, 1.337], [4.238, 9.814, 9.789], [7.574, 5.526, 5.482], [8.853, 8.086, 4.905], [2.434, 6.905, 9.232], [6.289, 10.606, 8.124], [4.374, 3.894, 3.744], [0.064, 10.165, 5.428], [5.838, 5.404, 7.483], [9.742, 0.04, 0.275], [1.167, 2.05, 3.121], [8.288, 4.789, 7.811], [2.824, 2.244, 5.552], [0.539, 5.129, 6.702], [6.69, 3.161, 4.276], [0.866, 6.658, 2.28], [7.233, 9.77, 0.907], [1.252, 2.668, 9.663], [2.668, 4.257, 8.322], [2.409, 8.193, 0.761], [6.706, 4.404, 1.607], [5.169, 3.243, 9.466], [9.182, 7.308, 7.756], [7.221, 2.012, 8.855], [6.992, 7.474, 10.098], [4.953, 0.388, 5.721], [1.287, 10.577, 9.441], [3.114, 9.724, 7.292], [1.028, 7.597, 4.642], [6.589, 8.709, 3.272], [10.03, 5.334, 4.275], [6.362, 1.682, 0.807], [7.868, 0.091, 5.836], [3.958, 1.543, 2.962], [10.269, 2.814, 7.687], [1.709, 10.563, 1.709], [3.803, 1.398, 8.254], [4.071, 9.603, 2.281], [9.199, 0.451, 3.185], [9.737, 2.803, 4.774]], "Ti": [[6.981, 8.061, 1.294], [6.809, 3.627, 8.112]]}}, "structure_relaxed_by_dft": {"cubic_cell_side_angstrom": 10.603, "positions_angstrom": {"Al": [[7.676, 0.981, 7.42], [3.332, 0.509, 1.646], [5.716, 4.52, 0.039], [4.139, 1.786, 6.527], [2.808, 2.741, 3.903], [2.921, 10.598, 8.839], [0.903, 3.891, 8.242], [8.282, 3.882, 0.83]], "Hf": [[9.251, 4.288, 6.139], [4.052, 7.724, 10.22], [5.175, 9.308, 7.08], [1.884, 5.779, 5.086], [8.029, 1.657, 4.526], [3.114, 3.388, 10.159], [0.575, 6.913, 8.173], [6.858, 7.48, 4.833], [4.461, 5.598, 2.487], [0.535, 0.182, 3.524], [2.257, 8.301, 2.765], [0.613, 9.374, 0.337], [7.333, 6.634, 8.316], [8.226, 0.867, 1.369], [10.231, 1.473, 9.286], [9.866, 7.206, 3.368], [5.469, 1.136, 9.666], [5.659, 4.545, 5.381], [5.747, 2.716, 2.534], [10.47, 3.678, 3.105], [3.777, 5.894, 7.831], [5.171, 10.097, 3.851], [9.165, 9.186, 6.647], [1.742, 9.023, 5.999], [0.657, 5.85, 0.469]], "O": [[8.469, 2.755, 2.411], [4.433, 3.856, 1.213], [3.144, 6.663, 3.513], [2.25, 7.086, 6.761], [6.585, 0.85, 3.208], [9.012, 2.39, 0.021], [4.808, 7.669, 8.237], [7.318, 4.587, 9.898], [0.16, 5.185, 9.22], [0.411, 8.832, 7.477], [2.2, 4.721, 0.735], [3.726, 5.287, 5.86], [7.881, 2.6, 6.517], [9.152, 0.176, 8.032], [5.386, 3.026, 6.759], [0.181, 8.957, 2.518], [4.54, 5.657, 9.886], [8.387, 7.224, 2.056], [5.731, 6.068, 3.902], [7.026, 8.179, 6.855], [1.764, 4.241, 3.811], [3.62, 1.448, 0.199], [2.377, 9.817, 4.21], [5.098, 7.187, 1.349], [5.043, 8.49, 5.231], [0.051, 7.634, 10.119], [9.83, 4.684, 1.356], [4.238, 9.784, 9.764], [7.568, 5.535, 5.471], [8.835, 8.082, 4.882], [2.433, 6.893, 9.209], [6.3, 10.579, 8.117], [4.368, 3.891, 3.739], [0.069, 10.145, 5.415], [5.827, 5.384, 7.471], [9.697, 0.016, 0.26], [1.176, 2.053, 3.107], [8.252, 4.786, 7.798], [2.813, 2.236, 5.55], [0.539, 5.12, 6.7], [6.674, 3.153, 4.29], [0.874, 6.631, 2.293], [7.168, 9.783, 0.859], [1.256, 2.657, 9.647], [2.669, 4.249, 8.302], [2.39, 8.177, 0.754], [6.663, 4.456, 1.64], [5.172, 3.225, 9.45], [9.161, 7.291, 7.736], [7.23, 1.997, 8.852], [6.98, 7.444, 10.091], [4.946, 0.395, 5.723], [1.28, 10.558, 9.43], [3.109, 9.698, 7.302], [1.028, 7.596, 4.631], [6.551, 8.707, 3.248], [10.032, 5.329, 4.283], [6.367, 1.715, 0.803], [7.848, 0.083, 5.826], [3.953, 1.541, 2.961], [10.243, 2.814, 7.674], [1.69, 10.562, 1.697], [3.812, 1.395, 8.249], [4.059, 9.595, 2.257], [9.198, 0.473, 3.165], [9.713, 2.804, 4.755]], "Ti": [[6.955, 8.07, 1.283], [6.798, 3.609, 8.113]]}}, "run_times": ["melt and quench on the learned potential PET-MAD-S 1.6 (with VASP's single points, to correct its pressure), 6 runs (96 to 104 atoms): 5,629 to 7,741 s each on 4 vCPUs (AMD EPYC).", "r²SCAN+rVV10 relaxation in VASP, 6 runs (96 to 104 atoms): 406 to 1,064 s each on 16 vCPUs (AMD EPYC, Intel Xeon).", "r²SCAN response to a field in VASP, 4 runs (101 to 104 atoms): 864 to 2,070 s each on 16 vCPUs (AMD EPYC, Intel Xeon).", "r²SCAN+rVV10 force constants in VASP, 4 runs (101 to 104 atoms): 651 to 1,044 s each on 16 vCPUs (AMD EPYC).", "r²SCAN+rVV10 elastic constants in VASP, 5 runs (96 to 104 atoms): 1,457 to 1,765 s each on 16 vCPUs (AMD EPYC).", "HSE06 levels in VASP, 4 runs (101 to 104 atoms): 242 to 286 s each on 16 vCPUs (AMD EPYC, Intel Xeon).", "r²SCAN optical spectrum in VASP, 4 runs (101 to 104 atoms): 586 to 1,066 s each on 16 vCPUs (AMD EPYC, Intel Xeon).", "r²SCAN+rVV10 elastic constants in VASP, with no result: 1,363 s on 16 vCPUs (Intel Xeon)."]}